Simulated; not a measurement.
{"material": "amorphous Ga₀.₆Y₀.₄O₁.₅ on GaN", "family": "amorphous insulators on GaN and silicon carbide", "design": {"channel": "GaN", "host": "Ga", "guest": "Y", "share": 0.4, "nitrogen": 0}, "what": "one periodic stack of amorphous Ga₀.₆Y₀.₄O₁.₅ and GaN(0001), with two interfaces", "formula": "Ga149Y19H18N120O81", "method": "Quenched from the melt with the learned potential PET-MAD, and partly relaxed in r²SCAN with the channel's inner planes held. The barriers use this stack's line-up, HSE06 edges for the channel, and dielectric-dependent PBE0 edges for the vibrating glass. The channel is two mirrored halves, whose backs are capped with hydrogen and face each other across a gap.", "check_against_measurements": {"summary": "Barriers for holes were compared with 18 photoemission values from three groups, mostly of simple oxides on GaN. A change of insulator within one group's values was 0.63 eV off, against 1.03 eV for predicting no change, but among the metal oxides alone it was hardly better than predicting no change. Barriers for electrons failed the same check (1.6 eV off, no better than no change), and oxynitrides, the interface's own dipole and the other properties are unchecked.", "properties": {"barrier for holes": {"bar": "missed, with an error in a change of 0.63 eV, where 0.5 was allowed and predicting no change gives 1.03", "least_change_taken_as_resolved": "0.65 eV"}}, "failed": {"barrier for electrons": "an error in a change of 1.63 eV, against a bar of 0.50 and 1.60 for predicting no change"}}, "known_limit": "Against 12 measured cases on GaN and SiC, ten of this method's conduction edges were within about 0.8 eV, as often high as low. MgO's was about 3 eV too low, and that of an oxide of Al and Ti 1.5 eV too high. So a change in the barrier for electrons between insulators was no better than predicting none.", "caveats": ["By our own rule, a cell is partly crystallised if its cations' strongest Bragg peak is over half a perfect crystal's. Glassy ones have 0.15 to 0.4 of it, and some lie between.", "The hybrid's gaps of these glasses can miss those of real films by about 2 eV either way. Silica's is 9.9 eV against a measured 8.9 (Afanas'ev and Stesmans, 2000), and MgO's barriers on GaN are 2.3 eV for holes and 0.1 for electrons, against a measured 1.2 and 2.8 (Supardan and colleagues, 2019)."], "against_photoemission": "This very pair wasn't compared. In the check's Ga₂O₃ on GaN, the insulator's conduction edge over the channel's valence edge is 0.38 eV below one group's measured value, and the barrier for holes is within 0.1 eV of one group's measured value. This design may miss by another amount.", "quench_ps": 13.8, "partly_crystallised": false, "strongest_bragg_peak_of_the_cations": 0.362, "barriers_ev": {"electrons": 0.541, "holes": 1.615}, "r2scan_gap_at_one_k_point_ev": 2.194, "largest_force_left_ev_angstrom": 0.097, "structure_from_learned_potential": {"lattice_angstrom": [[9.567, 5.524, 0.0], [-9.567, 5.524, 0.0], [0.0, 0.0, 46.599]], "sites_fractional": [["Ga", 0.0007, 0.5023, 0.6004], ["Ga", 0.165, 0.8339, 0.6009], ["Ga", 0.0004, 0.0069, 0.6029], ["Ga", 0.1712, 0.3398, 0.6005], ["Ga", 0.3334, 0.6672, 0.5991], ["Ga", 0.3301, 0.1631, 0.603], ["Ga", 0.501, 0.5009, 0.6021], ["Ga", 0.6634, 0.8339, 0.604], ["Ga", 0.4983, 0.997, 0.6027], ["Ga", 0.6647, 0.3334, 0.6036], ["Ga", 0.8329, 0.6684, 0.6033], ["Ga", 0.8363, 0.1696, 0.6009], ["N", 0.1676, 0.6694, 0.5869], ["N", 0.3338, 0.9996, 0.5883], ["N", 0.1675, 0.1699, 0.5882], ["N", 0.3369, 0.5023, 0.5872], ["N", 0.5004, 0.8338, 0.5877], ["N", 0.4981, 0.3319, 0.5892], ["N", 0.6664, 0.6686, 0.5891], ["N", 0.8311, 0.9992, 0.589], ["N", 0.6665, 0.1674, 0.5891], ["N", 0.8302, 0.4999, 0.5886], ["N", 0.9984, 0.8377, 0.5891], ["N", 0.0022, 0.3356, 0.5874], ["Ga", 0.1667, 0.6672, 0.5456], ["Ga", 0.3339, 0.0001, 0.5466], ["Ga", 0.1669, 0.1667, 0.5465], ["Ga", 0.3341, 0.5, 0.5457], ["Ga", 0.501, 0.8341, 0.5462], ["Ga", 0.4999, 0.333, 0.547], ["Ga", 0.6668, 0.6673, 0.5471], ["Ga", 0.8328, 0.9992, 0.5468], ["Ga", 0.6664, 0.167, 0.5469], ["Ga", 0.8322, 0.4998, 0.5468], ["Ga", 0.9993, 0.8338, 0.5469], ["Ga", 0.0003, 0.3336, 0.5459], ["N", 0.0, 0.5, 0.5326], ["N", 0.1667, 0.8333, 0.5326], ["N", 0.0, 0.0, 0.5326], ["N", 0.1667, 0.3333, 0.5326], ["N", 0.3333, 0.6667, 0.5326], ["N", 0.3333, 0.1667, 0.5326], ["N", 0.5, 0.5, 0.5326], ["N", 0.6667, 0.8333, 0.5326], ["N", 0.5, 0.0, 0.5326], ["N", 0.6667, 0.3333, 0.5326], ["N", 0.8333, 0.6667, 0.5326], ["N", 0.8333, 0.1667, 0.5326], ["Ga", 0.0, 0.5, 0.4906], ["Ga", 0.1667, 0.8333, 0.4906], ["Ga", 0.0, 0.0, 0.4906], ["Ga", 0.1667, 0.3333, 0.4906], ["Ga", 0.3333, 0.6667, 0.4906], ["Ga", 0.3333, 0.1667, 0.4906], ["Ga", 0.5, 0.5, 0.4906], ["Ga", 0.6667, 0.8333, 0.4906], ["Ga", 0.5, 0.0, 0.4906], ["Ga", 0.6667, 0.3333, 0.4906], ["Ga", 0.8333, 0.6667, 0.4906], ["Ga", 0.8333, 0.1667, 0.4906], ["N", 0.1667, 0.6667, 0.4769], ["N", 0.3333, 1.0, 0.4769], ["N", 0.1667, 0.1667, 0.4769], ["N", 0.3333, 0.5, 0.4769], ["N", 0.5, 0.8333, 0.4769], ["N", 0.5, 0.3333, 0.4769], ["N", 0.6667, 0.6667, 0.4769], ["N", 0.8333, 1.0, 0.4769], ["N", 0.6667, 0.1667, 0.4769], ["N", 0.8333, 0.5, 0.4769], ["N", 0.0, 0.8333, 0.4769], ["N", 1.0, 0.3333, 0.4769], ["Ga", 0.1667, 0.6667, 0.4349], ["Ga", 0.3333, 1.0, 0.4349], ["Ga", 0.1667, 0.1667, 0.4349], ["Ga", 0.3333, 0.5, 0.4349], ["Ga", 0.5, 0.8333, 0.4349], ["Ga", 0.5, 0.3333, 0.4349], ["Ga", 0.6667, 0.6667, 0.4349], ["Ga", 0.8333, 1.0, 0.4349], ["Ga", 0.6667, 0.1667, 0.4349], ["Ga", 0.8333, 0.5, 0.4349], ["Ga", 0.0, 0.8333, 0.4349], ["Ga", 1.0, 0.3333, 0.4349], ["N", 0.0, 0.5, 0.4212], ["N", 0.1667, 0.8333, 0.4212], ["N", 0.0, 0.0, 0.4212], ["N", 0.1667, 0.3333, 0.4212], ["N", 0.3333, 0.6667, 0.4212], ["N", 0.3333, 0.1667, 0.4212], ["N", 0.5, 0.5, 0.4212], ["N", 0.6667, 0.8333, 0.4212], ["N", 0.5, 0.0, 0.4212], ["N", 0.6667, 0.3333, 0.4212], ["N", 0.8333, 0.6667, 0.4212], ["N", 0.8333, 0.1667, 0.4212], ["Ga", 0.0, 0.5, 0.3792], ["Ga", 0.1667, 0.8333, 0.3792], ["Ga", 0.0, 0.0, 0.3792], ["Ga", 0.1667, 0.3333, 0.3792], ["Ga", 0.3333, 0.6667, 0.3792], ["Ga", 0.3333, 0.1667, 0.3792], ["Ga", 0.5, 0.5, 0.3792], ["Ga", 0.6667, 0.8333, 0.3792], ["Ga", 0.5, 0.0, 0.3792], ["Ga", 0.6667, 0.3333, 0.3792], ["Ga", 0.8333, 0.6667, 0.3792], ["Ga", 0.8333, 0.1667, 0.3792], ["N", 0.1667, 0.6667, 0.3654], ["N", 0.3333, 1.0, 0.3654], ["N", 0.1667, 0.1667, 0.3654], ["N", 0.3333, 0.5, 0.3654], ["N", 0.5, 0.8333, 0.3654], ["N", 0.5, 0.3333, 0.3654], ["N", 0.6667, 0.6667, 0.3654], ["N", 0.8333, 1.0, 0.3654], ["N", 0.6667, 0.1667, 0.3654], ["N", 0.8333, 0.5, 0.3654], ["N", 0.0, 0.8333, 0.3654], ["N", 1.0, 0.3333, 0.3654], ["H", 0.3333, 1.0, 0.3435], ["H", 0.1667, 0.1667, 0.3435], ["H", 0.3333, 0.5, 0.3435], ["H", 0.5, 0.8333, 0.3435], ["H", 0.6667, 0.6667, 0.3435], ["H", 0.6667, 0.1667, 0.3435], ["H", 0.8333, 0.5, 0.3435], ["H", 0.0, 0.8333, 0.3435], ["H", 1.0, 0.3333, 0.3435], ["Ga", 0.0035, 0.5068, 0.0009], ["Ga", 0.1681, 0.8405, 0.998], ["Ga", 0.9971, 0.9984, 0.0014], ["Ga", 0.1636, 0.3329, 0.002], ["Ga", 0.3353, 0.6696, 0.0013], ["Ga", 0.3349, 0.17, 0.9974], ["Ga", 0.5004, 0.501, 0.9985], ["Ga", 0.6677, 0.8342, 0.0008], ["Ga", 0.5033, 0.0011, 0.9995], ["Ga", 0.6695, 0.3343, 0.0013], ["Ga", 0.8306, 0.664, 0.997], ["Ga", 0.836, 0.1719, 0.0021], ["N", 0.1709, 0.6747, 0.0134], ["N", 0.3363, 0.0037, 0.0125], ["N", 0.1661, 0.1662, 0.0136], ["N", 0.3344, 0.5011, 0.0136], ["N", 0.5015, 0.8344, 0.014], ["N", 0.5006, 0.3353, 0.0126], ["N", 0.6669, 0.6663, 0.0127], ["N", 0.8326, 0.0013, 0.0146], ["N", 0.6666, 0.1663, 0.0146], ["N", 0.8349, 0.5035, 0.014], ["N", 0.9974, 0.83, 0.0127], ["N", 0.0011, 0.3396, 0.0149], ["Ga", 0.1674, 0.6683, 0.0555], ["Ga", 0.3337, 0.0006, 0.0548], ["Ga", 0.1672, 0.1663, 0.0556], ["Ga", 0.3343, 0.5004, 0.0557], ["Ga", 0.5005, 0.834, 0.0558], ["Ga", 0.4996, 0.3334, 0.055], ["Ga", 0.6672, 0.6662, 0.055], ["Ga", 0.8332, 0.9999, 0.0562], ["Ga", 0.6663, 0.1663, 0.056], ["Ga", 0.8336, 0.501, 0.0556], ["Ga", 0.9994, 0.8317, 0.055], ["Ga", 0.0002, 0.3344, 0.0564], ["N", 0.0, 0.5, 0.0695], ["N", 0.1667, 0.8333, 0.0695], ["N", 0.0, 0.0, 0.0695], ["N", 0.1667, 0.3333, 0.0695], ["N", 0.3333, 0.6667, 0.0695], ["N", 0.3333, 0.1667, 0.0695], ["N", 0.5, 0.5, 0.0695], ["N", 0.6667, 0.8333, 0.0695], ["N", 0.5, 0.0, 0.0695], ["N", 0.6667, 0.3333, 0.0695], ["N", 0.8333, 0.6667, 0.0695], ["N", 0.8333, 0.1667, 0.0695], ["Ga", 0.0, 0.5, 0.1115], ["Ga", 0.1667, 0.8333, 0.1115], ["Ga", 0.0, 0.0, 0.1115], ["Ga", 0.1667, 0.3333, 0.1115], ["Ga", 0.3333, 0.6667, 0.1115], ["Ga", 0.3333, 0.1667, 0.1115], ["Ga", 0.5, 0.5, 0.1115], ["Ga", 0.6667, 0.8333, 0.1115], ["Ga", 0.5, 0.0, 0.1115], ["Ga", 0.6667, 0.3333, 0.1115], ["Ga", 0.8333, 0.6667, 0.1115], ["Ga", 0.8333, 0.1667, 0.1115], ["N", 0.1667, 0.6667, 0.1252], ["N", 0.3333, 1.0, 0.1252], ["N", 0.1667, 0.1667, 0.1252], ["N", 0.3333, 0.5, 0.1252], ["N", 0.5, 0.8333, 0.1252], ["N", 0.5, 0.3333, 0.1252], ["N", 0.6667, 0.6667, 0.1252], ["N", 0.8333, 1.0, 0.1252], ["N", 0.6667, 0.1667, 0.1252], ["N", 0.8333, 0.5, 0.1252], ["N", 0.0, 0.8333, 0.1252], ["N", 1.0, 0.3333, 0.1252], ["Ga", 0.1667, 0.6667, 0.1672], ["Ga", 0.3333, 1.0, 0.1672], ["Ga", 0.1667, 0.1667, 0.1672], ["Ga", 0.3333, 0.5, 0.1672], ["Ga", 0.5, 0.8333, 0.1672], ["Ga", 0.5, 0.3333, 0.1672], ["Ga", 0.6667, 0.6667, 0.1672], ["Ga", 0.8333, 1.0, 0.1672], ["Ga", 0.6667, 0.1667, 0.1672], ["Ga", 0.8333, 0.5, 0.1672], ["Ga", 0.0, 0.8333, 0.1672], ["Ga", 1.0, 0.3333, 0.1672], ["N", 0.0, 0.5, 0.1809], ["N", 0.1667, 0.8333, 0.1809], ["N", 0.0, 0.0, 0.1809], ["N", 0.1667, 0.3333, 0.1809], ["N", 0.3333, 0.6667, 0.1809], ["N", 0.3333, 0.1667, 0.1809], ["N", 0.5, 0.5, 0.1809], ["N", 0.6667, 0.8333, 0.1809], ["N", 0.5, 0.0, 0.1809], ["N", 0.6667, 0.3333, 0.1809], ["N", 0.8333, 0.6667, 0.1809], ["N", 0.8333, 0.1667, 0.1809], ["Ga", 0.0, 0.5, 0.2229], ["Ga", 0.1667, 0.8333, 0.2229], ["Ga", 0.0, 0.0, 0.2229], ["Ga", 0.1667, 0.3333, 0.2229], ["Ga", 0.3333, 0.6667, 0.2229], ["Ga", 0.3333, 0.1667, 0.2229], ["Ga", 0.5, 0.5, 0.2229], ["Ga", 0.6667, 0.8333, 0.2229], ["Ga", 0.5, 0.0, 0.2229], ["Ga", 0.6667, 0.3333, 0.2229], ["Ga", 0.8333, 0.6667, 0.2229], ["Ga", 0.8333, 0.1667, 0.2229], ["N", 0.1667, 0.6667, 0.2367], ["N", 0.3333, 1.0, 0.2367], ["N", 0.1667, 0.1667, 0.2367], ["N", 0.3333, 0.5, 0.2367], ["N", 0.5, 0.8333, 0.2367], ["N", 0.5, 0.3333, 0.2367], ["N", 0.6667, 0.6667, 0.2367], ["N", 0.8333, 1.0, 0.2367], ["N", 0.6667, 0.1667, 0.2367], ["N", 0.8333, 0.5, 0.2367], ["N", 0.0, 0.8333, 0.2367], ["N", 1.0, 0.3333, 0.2367], ["H", 0.3333, 1.0, 0.2586], ["H", 0.1667, 0.1667, 0.2586], ["H", 0.3333, 0.5, 0.2586], ["H", 0.5, 0.8333, 0.2586], ["H", 0.6667, 0.6667, 0.2586], ["H", 0.6667, 0.1667, 0.2586], ["H", 0.8333, 0.5, 0.2586], ["H", 0.0, 0.8333, 0.2586], ["H", 1.0, 0.3333, 0.2586], ["O", 0.0167, 0.5258, 0.6388], ["Y", 0.0034, 0.2749, 0.8319], ["O", 0.3146, 0.1398, 0.6421], ["Ga", 0.8052, 0.2963, 0.787], ["O", 0.6283, 0.9071, 0.8619], ["O", 0.0902, 0.5969, 0.6899], ["O", 0.1952, 0.4666, 0.802], ["O", 0.5657, 0.4511, 0.7523], ["Y", 0.6393, 0.6026, 0.9219], ["O", 0.03, 0.2318, 0.6957], ["O", 0.344, 0.6742, 0.9602], ["O", 0.9188, 0.0349, 0.8554], ["Ga", 0.4562, 0.7761, 0.8799], ["O", 0.6752, 0.8434, 0.9605], ["Y", 0.3236, 0.9436, 0.7945], ["Y", 0.684, 0.1559, 0.6658], ["O", 0.6802, 0.7387, 0.7202], ["Y", 0.4541, 0.3094, 0.6701], ["O", 0.5206, 0.1457, 0.7179], ["O", 0.1449, 0.9397, 0.8851], ["O", 0.3376, 0.0599, 0.8363], ["O", 0.8507, 0.3319, 0.7504], ["O", 0.9248, 0.4366, 0.8128], ["O", 0.7982, 0.6246, 0.9573], ["O", 0.3893, 0.8464, 0.9115], ["Y", 0.6934, 0.3843, 0.7291], ["O", 0.8132, 0.3315, 0.6939], ["Ga", 0.9721, 0.758, 0.8793], ["O", 0.6955, 0.3286, 0.9626], ["O", 0.3252, 0.6565, 0.6396], ["O", 0.2055, 0.5939, 0.7383], ["Ga", 0.3405, 0.5092, 0.6609], ["O", 0.1638, 0.3546, 0.9626], ["O", 0.8614, 0.1759, 0.9629], ["O", 0.8871, 0.3464, 0.9219], ["O", 0.6737, 0.9766, 0.7539], ["O", 0.5131, 0.9844, 0.6417], ["Ga", 0.5687, 0.4092, 0.7898], ["Ga", 0.3173, 0.0389, 0.7288], ["O", 0.0681, 0.4432, 0.8627], ["Ga", 0.5577, 0.3403, 0.8811], ["O", 0.7, 0.4284, 0.9099], ["O", 0.6295, 0.2791, 0.7938], ["Ga", 0.1818, 0.6807, 0.6559], ["O", 0.8865, 0.5858, 0.7209], ["Y", 0.1801, 0.7043, 0.933], ["O", 0.8609, 0.1856, 0.6409], ["Y", 0.1518, 0.031, 0.9348], ["O", 0.4837, 0.4915, 0.6422], ["Ga", 0.0242, 0.2069, 0.6564], ["Y", 0.1874, 0.625, 0.8375], ["O", 0.3317, 0.8293, 0.8582], ["Ga", 0.4949, 0.8299, 0.6653], ["O", 0.2653, 0.3737, 0.7494], ["Ga", 0.8403, 0.4872, 0.9437], ["O", 0.5192, 0.7064, 0.9125], ["O", 0.6567, 0.3227, 0.6438], ["Y", 0.8885, 0.4345, 0.8805], ["Ga", 0.2306, 0.7448, 0.7159], ["O", 0.641, 0.4755, 0.6909], ["O", 0.1474, 0.8606, 0.7161], ["Ga", 0.1887, 0.2441, 0.7184], ["O", 0.4139, 0.3707, 0.8088], ["Ga", 0.2645, 0.3503, 0.7888], ["Y", 0.8224, 0.9581, 0.7227], ["Ga", 0.834, 0.011, 0.9464], ["O", 0.2589, 0.0601, 0.7652], ["Ga", 0.7571, 0.8593, 0.8489], ["O", 0.8033, 0.7575, 0.8765], ["O", 0.2111, 0.7239, 0.795], ["Y", 0.6444, 0.1708, 0.9302], ["Ga", 0.0795, 0.0327, 0.773], ["O", 0.4899, 0.1458, 0.889], ["Ga", 0.5541, 0.9963, 0.7284], ["O", 0.8052, 0.2076, 0.8678], ["O", 0.7506, 0.5848, 0.8012], ["O", 0.9738, 0.9813, 0.9616], ["O", 0.018, 0.0447, 0.6428], ["O", 0.6901, 0.3779, 0.8515], ["Ga", 0.3331, 0.9816, 0.8729], ["O", 0.823, 0.6634, 0.6425], ["O", 0.1673, 0.8598, 0.9578], ["Y", 0.1358, 0.9686, 0.6686], ["O", 0.3621, 0.6075, 0.8599], ["Ga", 0.8269, 0.5172, 0.8263], ["O", 0.4596, 0.6861, 0.771], ["O", 0.2714, 0.1395, 0.7025], ["O", 0.4648, 0.4325, 0.8906], ["O", 0.3724, 0.9011, 0.743], ["O", 0.154, 0.8204, 0.6406], ["Y", 0.4728, 0.5669, 0.7302], ["Ga", 0.9494, 0.7689, 0.7232], ["Y", 0.1462, 0.0804, 0.8414], ["O", 0.4636, 0.6604, 0.6852], ["O", 0.1138, 0.1768, 0.8011], ["O", 0.4845, 0.5094, 0.9582], ["O", 0.9131, 0.8448, 0.7565], ["Ga", 0.5191, 0.8392, 0.9391], ["O", 0.2134, 0.456, 0.913], ["Ga", 0.268, 0.6174, 0.7753], ["O", 0.6378, 0.9739, 0.6955], ["Y", 0.0107, 0.4091, 0.718], ["Y", 0.6865, 0.6928, 0.6732], ["O", 0.04, 0.1029, 0.7408], ["Y", 0.8583, 0.5181, 0.669], ["Ga", 0.3255, 0.5032, 0.9451], ["O", 0.9846, 0.1354, 0.9158], ["O", 0.6432, 0.8243, 0.6434], ["O", 0.0139, 0.5374, 0.9616], ["O", 0.1803, 0.3592, 0.6409], ["Ga", 0.8483, 0.7751, 0.793], ["O", 0.7105, 0.011, 0.917], ["O", 0.3268, 0.3951, 0.6935], ["Ga", 0.5937, 0.8605, 0.7858], ["O", 0.1887, 0.2757, 0.8588], ["O", 0.9871, 0.646, 0.9077], ["Ga", 0.2996, 0.4385, 0.878], ["O", 0.725, 0.8296, 0.8087], ["Y", 0.6255, 0.1182, 0.8364], ["Ga", 0.0225, 0.3054, 0.935], ["O", 0.318, 0.1682, 0.9585], ["O", 0.5154, 0.9482, 0.8052], ["O", 0.3345, 0.8203, 0.683], ["O", 0.5282, 0.9955, 0.9601], ["O", 0.9742, 0.6448, 0.8498], ["O", 0.0261, 0.9049, 0.8071], ["O", 0.9213, 0.8628, 0.6925], ["Ga", 0.841, 0.0832, 0.8868], ["O", 0.7991, 0.1567, 0.8091]]}, "structure_after_r2scan": {"lattice_angstrom": [[9.567, 5.524, 0.0], [-9.567, 5.524, 0.0], [0.0, 0.0, 46.599]], "sites_fractional": [["Ga", 0.9995, 0.5009, 0.6007], ["Ga", 0.1648, 0.8327, 0.6011], ["Ga", 0.9999, 0.0052, 0.6029], ["Ga", 0.1706, 0.3384, 0.6006], ["Ga", 0.3326, 0.666, 0.5992], ["Ga", 0.3298, 0.1621, 0.6034], ["Ga", 0.5004, 0.4994, 0.6022], ["Ga", 0.6627, 0.8324, 0.6039], ["Ga", 0.4983, 0.996, 0.6028], ["Ga", 0.6644, 0.3321, 0.6038], ["Ga", 0.8322, 0.6669, 0.6036], ["Ga", 0.8357, 0.1683, 0.6011], ["N", 0.1666, 0.668, 0.587], ["N", 0.3337, 0.9988, 0.5885], ["N", 0.1672, 0.1688, 0.5883], ["N", 0.3363, 0.5013, 0.5874], ["N", 0.4996, 0.8325, 0.5878], ["N", 0.4978, 0.3307, 0.5893], ["N", 0.6658, 0.6673, 0.5891], ["N", 0.8308, 0.9982, 0.589], ["N", 0.6664, 0.1663, 0.5892], ["N", 0.8297, 0.4989, 0.5887], ["N", 0.9982, 0.8365, 0.5893], ["N", 0.0017, 0.3346, 0.5876], ["Ga", 0.1666, 0.6671, 0.5457], ["Ga", 0.3339, 0.0001, 0.5467], ["Ga", 0.167, 0.1666, 0.5466], ["Ga", 0.3341, 0.4999, 0.5458], ["Ga", 0.5008, 0.834, 0.5463], ["Ga", 0.4998, 0.3327, 0.5472], ["Ga", 0.6667, 0.6671, 0.5471], ["Ga", 0.8328, 0.9991, 0.5469], ["Ga", 0.6664, 0.1669, 0.547], ["Ga", 0.8321, 0.4998, 0.5469], ["Ga", 0.9992, 0.8337, 0.547], ["Ga", 0.0003, 0.3336, 0.546], ["N", 0.0, 0.5, 0.5326], ["N", 0.1667, 0.8333, 0.5326], ["N", 0.0, 0.0, 0.5326], ["N", 0.1667, 0.3333, 0.5326], ["N", 0.3333, 0.6667, 0.5326], ["N", 0.3333, 0.1667, 0.5326], ["N", 0.5, 0.5, 0.5326], ["N", 0.6667, 0.8333, 0.5326], ["N", 0.5, 0.0, 0.5326], ["N", 0.6667, 0.3333, 0.5326], ["N", 0.8333, 0.6667, 0.5326], ["N", 0.8333, 0.1667, 0.5326], ["Ga", 0.0, 0.5, 0.4906], ["Ga", 0.1667, 0.8333, 0.4906], ["Ga", 0.0, 0.0, 0.4906], ["Ga", 0.1667, 0.3333, 0.4906], ["Ga", 0.3333, 0.6667, 0.4906], ["Ga", 0.3333, 0.1667, 0.4906], ["Ga", 0.5, 0.5, 0.4906], ["Ga", 0.6667, 0.8333, 0.4906], ["Ga", 0.5, 0.0, 0.4906], ["Ga", 0.6667, 0.3333, 0.4906], ["Ga", 0.8333, 0.6667, 0.4906], ["Ga", 0.8333, 0.1667, 0.4906], ["N", 0.1667, 0.6667, 0.4769], ["N", 0.3333, 1.0, 0.4769], ["N", 0.1667, 0.1667, 0.4769], ["N", 0.3333, 0.5, 0.4769], ["N", 0.5, 0.8333, 0.4769], ["N", 0.5, 0.3333, 0.4769], ["N", 0.6667, 0.6667, 0.4769], ["N", 0.8333, 1.0, 0.4769], ["N", 0.6667, 0.1667, 0.4769], ["N", 0.8333, 0.5, 0.4769], ["N", 0.0, 0.8333, 0.4769], ["N", 1.0, 0.3333, 0.4769], ["Ga", 0.1667, 0.6667, 0.4349], ["Ga", 0.3333, 1.0, 0.4349], ["Ga", 0.1667, 0.1667, 0.4349], ["Ga", 0.3333, 0.5, 0.4349], ["Ga", 0.5, 0.8333, 0.4349], ["Ga", 0.5, 0.3333, 0.4349], ["Ga", 0.6667, 0.6667, 0.4349], ["Ga", 0.8333, 1.0, 0.4349], ["Ga", 0.6667, 0.1667, 0.4349], ["Ga", 0.8333, 0.5, 0.4349], ["Ga", 0.0, 0.8333, 0.4349], ["Ga", 1.0, 0.3333, 0.4349], ["N", 0.0, 0.5, 0.4212], ["N", 0.1667, 0.8333, 0.4212], ["N", 0.0, 0.0, 0.4212], ["N", 0.1667, 0.3333, 0.4212], ["N", 0.3333, 0.6667, 0.4212], ["N", 0.3333, 0.1667, 0.4212], ["N", 0.5, 0.5, 0.4212], ["N", 0.6667, 0.8333, 0.4212], ["N", 0.5, 0.0, 0.4212], ["N", 0.6667, 0.3333, 0.4212], ["N", 0.8333, 0.6667, 0.4212], ["N", 0.8333, 0.1667, 0.4212], ["Ga", 0.0, 0.5, 0.3792], ["Ga", 0.1667, 0.8333, 0.3792], ["Ga", 0.0, 0.0, 0.3792], ["Ga", 0.1667, 0.3333, 0.3792], ["Ga", 0.3333, 0.6667, 0.3792], ["Ga", 0.3333, 0.1667, 0.3792], ["Ga", 0.5, 0.5, 0.3792], ["Ga", 0.6667, 0.8333, 0.3792], ["Ga", 0.5, 0.0, 0.3792], ["Ga", 0.6667, 0.3333, 0.3792], ["Ga", 0.8333, 0.6667, 0.3792], ["Ga", 0.8333, 0.1667, 0.3792], ["N", 0.1667, 0.6667, 0.3654], ["N", 0.3333, 1.0, 0.3654], ["N", 0.1667, 0.1667, 0.3654], ["N", 0.3333, 0.5, 0.3654], ["N", 0.5, 0.8333, 0.3654], ["N", 0.5, 0.3333, 0.3654], ["N", 0.6667, 0.6667, 0.3654], ["N", 0.8333, 1.0, 0.3654], ["N", 0.6667, 0.1667, 0.3654], ["N", 0.8333, 0.5, 0.3654], ["N", 0.0, 0.8333, 0.3654], ["N", 1.0, 0.3333, 0.3654], ["H", 0.3333, 1.0, 0.3435], ["H", 0.1667, 0.1667, 0.3435], ["H", 0.3333, 0.5, 0.3435], ["H", 0.5, 0.8333, 0.3435], ["H", 0.6667, 0.6667, 0.3435], ["H", 0.6667, 0.1667, 0.3435], ["H", 0.8333, 0.5, 0.3435], ["H", 0.0, 0.8333, 0.3435], ["H", 1.0, 0.3333, 0.3435], ["Ga", 0.003, 0.5047, 0.0011], ["Ga", 0.1678, 0.8385, 0.9983], ["Ga", 0.9965, 0.9956, 0.0017], ["Ga", 0.1639, 0.3319, 0.0025], ["Ga", 0.3348, 0.667, 0.0018], ["Ga", 0.3338, 0.1681, 0.9974], ["Ga", 0.5004, 0.4989, 0.9987], ["Ga", 0.6668, 0.832, 0.0015], ["Ga", 0.5035, 0.9997, 0.9991], ["Ga", 0.67, 0.3321, 0.0007], ["Ga", 0.8298, 0.6611, 0.9966], ["Ga", 0.836, 0.1701, 0.0019], ["N", 0.1708, 0.673, 0.0136], ["N", 0.3366, 0.0024, 0.0124], ["N", 0.1654, 0.1644, 0.0137], ["N", 0.335, 0.4995, 0.014], ["N", 0.5007, 0.833, 0.0142], ["N", 0.5011, 0.3333, 0.0124], ["N", 0.6671, 0.6643, 0.0129], ["N", 0.8325, 0.9998, 0.0148], ["N", 0.6668, 0.1645, 0.0145], ["N", 0.8344, 0.5016, 0.014], ["N", 0.9968, 0.8274, 0.0128], ["N", 0.0005, 0.3376, 0.015], ["Ga", 0.1672, 0.6682, 0.0556], ["Ga", 0.3339, 0.0005, 0.0547], ["Ga", 0.167, 0.166, 0.0556], ["Ga", 0.3343, 0.5002, 0.0559], ["Ga", 0.5003, 0.834, 0.056], ["Ga", 0.4997, 0.3331, 0.0549], ["Ga", 0.6673, 0.6658, 0.0551], ["Ga", 0.8333, 0.0, 0.0563], ["Ga", 0.6662, 0.1661, 0.0559], ["Ga", 0.8333, 0.5008, 0.0555], ["Ga", 0.9991, 0.8312, 0.0551], ["Ga", 0.9998, 0.3342, 0.0564], ["N", 0.0, 0.5, 0.0695], ["N", 0.1667, 0.8333, 0.0695], ["N", 0.0, 0.0, 0.0695], ["N", 0.1667, 0.3333, 0.0695], ["N", 0.3333, 0.6667, 0.0695], ["N", 0.3333, 0.1667, 0.0695], ["N", 0.5, 0.5, 0.0695], ["N", 0.6667, 0.8333, 0.0695], ["N", 0.5, 0.0, 0.0695], ["N", 0.6667, 0.3333, 0.0695], ["N", 0.8333, 0.6667, 0.0695], ["N", 0.8333, 0.1667, 0.0695], ["Ga", 0.0, 0.5, 0.1115], ["Ga", 0.1667, 0.8333, 0.1115], ["Ga", 0.0, 0.0, 0.1115], ["Ga", 0.1667, 0.3333, 0.1115], ["Ga", 0.3333, 0.6667, 0.1115], ["Ga", 0.3333, 0.1667, 0.1115], ["Ga", 0.5, 0.5, 0.1115], ["Ga", 0.6667, 0.8333, 0.1115], ["Ga", 0.5, 0.0, 0.1115], ["Ga", 0.6667, 0.3333, 0.1115], ["Ga", 0.8333, 0.6667, 0.1115], ["Ga", 0.8333, 0.1667, 0.1115], ["N", 0.1667, 0.6667, 0.1252], ["N", 0.3333, 1.0, 0.1252], ["N", 0.1667, 0.1667, 0.1252], ["N", 0.3333, 0.5, 0.1252], ["N", 0.5, 0.8333, 0.1252], ["N", 0.5, 0.3333, 0.1252], ["N", 0.6667, 0.6667, 0.1252], ["N", 0.8333, 1.0, 0.1252], ["N", 0.6667, 0.1667, 0.1252], ["N", 0.8333, 0.5, 0.1252], ["N", 0.0, 0.8333, 0.1252], ["N", 1.0, 0.3333, 0.1252], ["Ga", 0.1667, 0.6667, 0.1672], ["Ga", 0.3333, 1.0, 0.1672], ["Ga", 0.1667, 0.1667, 0.1672], ["Ga", 0.3333, 0.5, 0.1672], ["Ga", 0.5, 0.8333, 0.1672], ["Ga", 0.5, 0.3333, 0.1672], ["Ga", 0.6667, 0.6667, 0.1672], ["Ga", 0.8333, 1.0, 0.1672], ["Ga", 0.6667, 0.1667, 0.1672], ["Ga", 0.8333, 0.5, 0.1672], ["Ga", 0.0, 0.8333, 0.1672], ["Ga", 1.0, 0.3333, 0.1672], ["N", 0.0, 0.5, 0.1809], ["N", 0.1667, 0.8333, 0.1809], ["N", 0.0, 0.0, 0.1809], ["N", 0.1667, 0.3333, 0.1809], ["N", 0.3333, 0.6667, 0.1809], ["N", 0.3333, 0.1667, 0.1809], ["N", 0.5, 0.5, 0.1809], ["N", 0.6667, 0.8333, 0.1809], ["N", 0.5, 0.0, 0.1809], ["N", 0.6667, 0.3333, 0.1809], ["N", 0.8333, 0.6667, 0.1809], ["N", 0.8333, 0.1667, 0.1809], ["Ga", 0.0, 0.5, 0.2229], ["Ga", 0.1667, 0.8333, 0.2229], ["Ga", 0.0, 0.0, 0.2229], ["Ga", 0.1667, 0.3333, 0.2229], ["Ga", 0.3333, 0.6667, 0.2229], ["Ga", 0.3333, 0.1667, 0.2229], ["Ga", 0.5, 0.5, 0.2229], ["Ga", 0.6667, 0.8333, 0.2229], ["Ga", 0.5, 0.0, 0.2229], ["Ga", 0.6667, 0.3333, 0.2229], ["Ga", 0.8333, 0.6667, 0.2229], ["Ga", 0.8333, 0.1667, 0.2229], ["N", 0.1667, 0.6667, 0.2367], ["N", 0.3333, 1.0, 0.2367], ["N", 0.1667, 0.1667, 0.2367], ["N", 0.3333, 0.5, 0.2367], ["N", 0.5, 0.8333, 0.2367], ["N", 0.5, 0.3333, 0.2367], ["N", 0.6667, 0.6667, 0.2367], ["N", 0.8333, 1.0, 0.2367], ["N", 0.6667, 0.1667, 0.2367], ["N", 0.8333, 0.5, 0.2367], ["N", 0.0, 0.8333, 0.2367], ["N", 1.0, 0.3333, 0.2367], ["H", 0.3333, 1.0, 0.2586], ["H", 0.1667, 0.1667, 0.2586], ["H", 0.3333, 0.5, 0.2586], ["H", 0.5, 0.8333, 0.2586], ["H", 0.6667, 0.6667, 0.2586], ["H", 0.6667, 0.1667, 0.2586], ["H", 0.8333, 0.5, 0.2586], ["H", 0.0, 0.8333, 0.2586], ["H", 1.0, 0.3333, 0.2586], ["O", 0.0128, 0.5237, 0.6392], ["Y", 0.0047, 0.2762, 0.8304], ["O", 0.3144, 0.14, 0.6425], ["Ga", 0.7977, 0.2873, 0.7873], ["O", 0.6218, 0.889, 0.8621], ["O", 0.0882, 0.596, 0.6904], ["O", 0.1978, 0.4658, 0.8023], ["O", 0.5708, 0.4673, 0.7511], ["Y", 0.6365, 0.587, 0.9215], ["O", 0.0271, 0.2269, 0.6958], ["O", 0.3447, 0.6712, 0.9608], ["O", 0.9179, 0.0174, 0.8568], ["Ga", 0.4529, 0.7627, 0.8814], ["O", 0.6725, 0.84, 0.9615], ["Y", 0.3249, 0.9424, 0.7943], ["Y", 0.6841, 0.1556, 0.6663], ["O", 0.6774, 0.7423, 0.7197], ["Y", 0.4555, 0.3087, 0.671], ["O", 0.5198, 0.1446, 0.7181], ["O", 0.1431, 0.9277, 0.8867], ["O", 0.3247, 0.0479, 0.8363], ["O", 0.8579, 0.3214, 0.7511], ["O", 0.9225, 0.4294, 0.8129], ["O", 0.7963, 0.6174, 0.957], ["O", 0.3893, 0.8349, 0.9125], ["Y", 0.6936, 0.38, 0.7318], ["O", 0.8119, 0.3295, 0.6949], ["Ga", 0.9701, 0.7479, 0.8803], ["O", 0.7028, 0.3243, 0.9625], ["O", 0.3219, 0.6538, 0.6396], ["O", 0.2097, 0.593, 0.7381], ["Ga", 0.339, 0.5065, 0.6608], ["O", 0.1671, 0.359, 0.9634], ["O", 0.8631, 0.1705, 0.9627], ["O", 0.8952, 0.3434, 0.9218], ["O", 0.6739, 0.9751, 0.7543], ["O", 0.5147, 0.984, 0.6418], ["Ga", 0.5729, 0.4237, 0.7884], ["Ga", 0.3172, 0.0371, 0.7291], ["O", 0.0715, 0.4417, 0.8622], ["Ga", 0.5603, 0.3302, 0.8795], ["O", 0.6982, 0.4127, 0.9095], ["O", 0.6369, 0.2983, 0.7838], ["Ga", 0.1784, 0.6775, 0.6561], ["O", 0.8868, 0.5817, 0.7229], ["Y", 0.179, 0.7016, 0.9336], ["O", 0.8594, 0.1829, 0.641], ["Y", 0.1491, 0.027, 0.9347], ["O", 0.482, 0.4879, 0.6423], ["Ga", 0.0225, 0.2033, 0.6565], ["Y", 0.1927, 0.6237, 0.8375], ["O", 0.3399, 0.8275, 0.8587], ["Ga", 0.494, 0.8288, 0.6653], ["O", 0.2663, 0.3718, 0.7496], ["Ga", 0.8452, 0.4845, 0.9429], ["O", 0.5171, 0.694, 0.914], ["O", 0.657, 0.3213, 0.644], ["Y", 0.8896, 0.4261, 0.8798], ["Ga", 0.2295, 0.7427, 0.716], ["O", 0.6425, 0.4749, 0.6914], ["O", 0.147, 0.8585, 0.7169], ["Ga", 0.1886, 0.2426, 0.7185], ["O", 0.4177, 0.3723, 0.8085], ["Ga", 0.2669, 0.3491, 0.7888], ["Y", 0.8231, 0.9591, 0.7226], ["Ga", 0.8326, 0.0028, 0.9473], ["O", 0.2587, 0.0583, 0.7655], ["Ga", 0.7542, 0.8451, 0.8503], ["O", 0.7986, 0.7422, 0.8778], ["O", 0.2111, 0.7221, 0.7953], ["Y", 0.6567, 0.1675, 0.9298], ["Ga", 0.0797, 0.0313, 0.7729], ["O", 0.4974, 0.1347, 0.8863], ["Ga", 0.5548, 0.9962, 0.7286], ["O", 0.8163, 0.1993, 0.8691], ["O", 0.7519, 0.5874, 0.8026], ["O", 0.9704, 0.9712, 0.962], ["O", 0.0169, 0.0412, 0.6429], ["O", 0.6933, 0.3723, 0.8506], ["Ga", 0.3286, 0.9749, 0.8723], ["O", 0.8209, 0.66, 0.6427], ["O", 0.1672, 0.8564, 0.9581], ["Y", 0.136, 0.9676, 0.6688], ["O", 0.3624, 0.5985, 0.8606], ["Ga", 0.8295, 0.5148, 0.8261], ["O", 0.4593, 0.6845, 0.7714], ["O", 0.2704, 0.1372, 0.7028], ["O", 0.4636, 0.4185, 0.89], ["O", 0.3733, 0.9001, 0.7434], ["O", 0.1537, 0.8194, 0.6408], ["Y", 0.4698, 0.5698, 0.7297], ["Ga", 0.9485, 0.7651, 0.7238], ["Y", 0.1403, 0.0732, 0.8408], ["O", 0.4622, 0.6586, 0.6846], ["O", 0.1142, 0.1762, 0.8012], ["O", 0.4848, 0.5035, 0.9585], ["O", 0.9116, 0.8438, 0.7567], ["Ga", 0.5154, 0.829, 0.9405], ["O", 0.2166, 0.4481, 0.913], ["Ga", 0.2676, 0.6158, 0.7753], ["O", 0.6378, 0.9736, 0.6957], ["Y", 0.0102, 0.4059, 0.7184], ["Y", 0.686, 0.6916, 0.6734], ["O", 0.0405, 0.1028, 0.7411], ["Y", 0.8548, 0.5153, 0.67], ["Ga", 0.3293, 0.5024, 0.945], ["O", 0.0025, 0.1359, 0.9171], ["O", 0.6414, 0.8212, 0.6433], ["O", 0.0162, 0.5359, 0.962], ["O", 0.1785, 0.3562, 0.6409], ["Ga", 0.8479, 0.7753, 0.7931], ["O", 0.7239, 0.0063, 0.9163], ["O", 0.3243, 0.3931, 0.6936], ["Ga", 0.594, 0.8576, 0.7858], ["O", 0.1811, 0.2669, 0.8591], ["O", 0.9811, 0.6334, 0.9088], ["Ga", 0.2985, 0.4278, 0.8778], ["O", 0.7235, 0.826, 0.8096], ["Y", 0.624, 0.0786, 0.8418], ["Ga", 0.0302, 0.3037, 0.9352], ["O", 0.3139, 0.1647, 0.9587], ["O", 0.5143, 0.9427, 0.8057], ["O", 0.3334, 0.8191, 0.6831], ["O", 0.5322, 0.9939, 0.9599], ["O", 0.9762, 0.6403, 0.8504], ["O", 0.0246, 0.9035, 0.8071], ["O", 0.9211, 0.858, 0.693], ["Ga", 0.8659, 0.0862, 0.8883], ["O", 0.7917, 0.1516, 0.8107]]}, "definitions": "The barrier for holes is the channel's valence edge less the insulator's, and that for electrons is the insulator's conduction edge less the channel's. By our own rule, the glass's valence edge passes over one filled level for every 20 anions, which in oxides usually puts it 0.2 to 0.7 eV under the highest, and with nitrogen can put it further. Its conduction edge passes over up to as many empty levels that are spread over fewer than ten atoms.", "run_times": ["r²SCAN and HSE06 on the channel's crystal (4 atoms): 11 s on 16 vCPUs (Intel Xeon).", "melt, quench and vibrations of the glass with PET-MAD, 6 runs (110 atoms): 1,584 to 2,793 s each on 4 vCPUs (AMD EPYC).", "r²SCAN relaxation of the glass in the DFT code, 6 runs (110 atoms): 148 to 642 s each on 16 vCPUs (AMD EPYC).", "levels of the glass in the DFT code, once with HSE06 and twice with dielectric-dependent PBE0, 6 runs (110 atoms): 291 to 576 s each on 16 vCPUs (AMD EPYC).", "melt and quench of the insulator on the channel with PET-MAD, 10 runs (297 atoms): 1,192 to 2,265 s each on 16 vCPUs (AMD EPYC, Intel Xeon).", "r²SCAN relaxation of the stack in the DFT code, 10 runs (387 atoms): 355 to 868 s each on 16 vCPUs (AMD EPYC)."]}